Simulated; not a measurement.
{"formula": "Na2SO4", "space_group": "Fddd", "property": "spin–orbit splittings at the band edges", "method": {"name": "r²SCAN with spin–orbit coupling", "program": "dft", "known_error": "In our tests on 11 semiconductors with no atom heavier than tellurium, r²SCAN's split-off energies were typically 5% under the measured ones (in Carrier and Wei, arXiv:cond-mat/0403409), while its gaps are usually too narrow, and its spin splittings have had only one test against measurement (Sakano et al., arXiv:1205.3005)."}, "notes": ["The bands, and so the gap, were made self-consistent with spin–orbit coupling, with no atom moved.", "The crystal has an inversion, which with time reversal keeps every level twofold, so no band's spins are split.", "Coordinates of k are in the reciprocal axes of the conventional cell.", "The remaining notes are on the crystal's structure and ground state.", "The gap in r²SCAN is typically 20 to 30% too narrow, by our tests."], "structure": {"origin_choice": 2, "cell": {"a": 5.855, "b": 9.73, "c": 12.268}, "sites": [["Na", "16f", 0.125, 0.4401, 0.125], ["S", "8a", 0.125, 0.125, 0.125], ["O", "32h", 0.0213, 0.285, 0.4433]], "relaxed_in": "r²SCAN", "starting_structure": "a measured one from the Crystallography Open Database"}, "values": {"r²SCAN_gap_without_the_coupling_eV": 5.94, "r²SCAN_gap_with_the_coupling_eV": 5.94, "valence_top_at": "near k = (0.01, 0.35, 0.05)", "conduction_bottom_at": "Γ", "valence_spin_splitting_meV": 0, "valence_spin_splitting_coefficient_α_eV_Å": 0, "conduction_spin_splitting_meV": 0, "conduction_spin_splitting_coefficient_α_eV_Å": 0}, "ground_state": {"method": "r²SCAN", "program": "dft", "energy_above_hull_meV_per_atom": 0, "magnetic_order": "none"}, "notes_on_the_results": {"notes": ["Without the coupling, neither edge is a threefold level that lies clear of the other bands, so no split-off energy is given."]}, "run_times": {"this_property": ["r²SCAN+SOC single point with band energies (14 atoms, 63 k-points, with a search for the band edges over many further k-points): 14 s on 16 vCPUs (AMD EPYC)."]}}